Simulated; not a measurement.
{"formula": "ScZrCu4Ga2", "space_group": "P-6m2", "property": "electric field gradients and quadrupole couplings", "method": {"name": "r²SCAN", "program": "dft", "known_error": "In our tests on 74 crystals, 83 quadrupole couplings of various elements lay typically 10% from the measured ones, and within 25% four times in five, though small ones can be far off."}, "notes": ["The gradients are for atoms at rest. Vzz is the tensor's principal value of largest size. A coupling is the size of eQVzz/h, for the isotope's tabulated quadrupole moment Q (Stone, IAEA, INDC(NDS)-0833, 2021). A site's number counts its element's sites in the structure's order."], "caution": "Some of these results are doubtful; see the notes after them.", "structure": {"cell": {"a": 4.178, "c": 8.005}, "sites": [["Sc", "1a", 0, 0, 0], ["Zr", "1d", "1/3", "2/3", 0.5], ["Cu", "2g", 0, 0, 0.3365], ["Cu", "2h", "1/3", "2/3", 0.1606], ["Ga", "2i", "2/3", "1/3", 0.2631]], "relaxed_in": "r²SCAN", "starting_structure": "a calculated one from the Open Quantum Materials Database"}, "values": {"sites": {"Sc": {"Vzz_1e21_V_per_m2": -0.57, "asymmetry": 0.0, "isotope": "45Sc", "quadrupole_coupling_size_MHz": 3.03, "highest_NQR_line_MHz": 0.648}, "Zr": {"Vzz_1e21_V_per_m2": -2.85, "asymmetry": 0.0, "isotope": "91Zr", "quadrupole_coupling_size_MHz": 12.1, "highest_NQR_line_MHz": 3.63}, "Cu1": {"Vzz_1e21_V_per_m2": 1.06, "asymmetry": 0.0, "Vzz_axis": "along c (along its bonds to Cu and Sc)", "isotope": "63Cu", "quadrupole_coupling_size_MHz": 5.65, "highest_NQR_line_MHz": 2.83}, "Cu2": {"Vzz_1e21_V_per_m2": -2.67, "asymmetry": 0.0, "Vzz_axis": "along c (along its bonds to Cu and Zr)", "isotope": "63Cu", "quadrupole_coupling_size_MHz": 14.2, "highest_NQR_line_MHz": 7.09}, "Ga": {"Vzz_1e21_V_per_m2": 9.78, "asymmetry": 0.0, "isotope": "69Ga", "quadrupole_coupling_size_MHz": 40.4, "highest_NQR_line_MHz": 20.2}}}, "ground_state": {"method": "r²SCAN", "program": "dft", "energy_above_hull_meV_per_atom": 22, "magnetic_order": "none"}, "notes_on_the_results": {"notes": ["By Löwdin's projections, Cu1's d orbitals hold 9.67 electrons, and dxy + dx²−y² − (dxz + dyz)/2 − dz² is 0.00, with z along the axis of Vzz; Cu2's d orbitals hold 9.68 electrons, and dxy + dx²−y² − (dxz + dyz)/2 − dz² is +0.02, with z along the axis of Vzz. These counts move charge from anions to cations, so they compare only between sites with like neighbours, and to about 0.03 electron. A positive imbalance makes Vzz more positive, but uneven p orbitals, which aren't counted, often outweigh it.", "At Sc, Zr and Ga, a coarser mesh of k-points may change the gradient by up to a quarter, or by 0.04 × 10²¹ V/m² where it is small."]}, "run_times": {"this_property": ["r²SCAN single point with electric field gradients (8 atoms, 4,000 k-points): 33 s on 16 vCPUs (AMD EPYC).", "r²SCAN single point with electric field gradients (8 atoms, 1,800 k-points): 57 s on 4 vCPUs (AMD EPYC).", "r²SCAN single point (8 atoms, 864 k-points): 45 s on 4 vCPUs (AMD EPYC).", "Together these used 16 vCPU-minutes."]}}